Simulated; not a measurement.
{"formula": "LiIrF6", "space_group": "R-3", "property": "lattice thermal conductivity", "of": {"temperature_K": 600}, "method": {"name": "the phonons' Boltzmann equation with three-phonon, four-phonon and isotope scattering but none by spins, and wave-like tunnelling between branches, on forces from r²SCAN", "program": "The DFT code, phono3py 4.13 and FourPhonon 1.3, with our own scripts for the force constants", "known_error": "Our test against measurement left out runs that failed such a check."}, "notes": ["Wavevectors q are in the reciprocal axes of the conventional cell.", "The values leave out spin–orbit coupling.", "The remaining notes are on the crystal's structure and ground state.", "The magnetic orders were compared without spin–orbit coupling, which is strong on Ir, and can change which is lowest.", "r²SCAN can choose the wrong magnetic order, or give one to a crystal that really has none."], "caution": "Some of these results are doubtful; see the notes after them.", "values": {"conductivity_W_per_m_K": null}, "structure": {"cell": {"a": 4.995, "c": 13.638}, "sites": [["Li", "3a", 0, 0, 0], ["Ir", "3b", 0, 0, 0.5], ["F", "18f", 0.0133, 0.3753, 0.2477]], "relaxed_in": "r²SCAN", "starting_structure": "a measured one from the Crystallography Open Database"}, "ground_state": {"method": "r²SCAN", "program": "dft", "energy_above_hull_meV_per_atom": 0, "magnetic_order": "antiferromagnetic"}, "notes_on_the_results": {"notes": ["Those differ slightly, which adds to the error of any difference between the runs, and can by itself fail a check.", "The conductivity isn't settled, since the fitted force constants miss the cubic forces by 33.7%, where the limit is 25%. That is a failure of the fit, which in a magnet or a metal can come of the electrons changing their state as the atoms move.", "Its phonons' widths are on average 18.4% of their frequencies, counting none as over 100%, where we trust this perturbation theory only up to 8%. Without four-phonon scattering, whose calculated rates are unsure once they are so high, the mean width would be 11.8%. The solution itself came to 1.00 W/(m K), as a mean over directions. That and the figures below may be far off, and count as no values. In our tests, crystals that were too anharmonic mostly came out at 0.4 to 0.9 times their measured conductivities, but CuI at 4 times. The force constants were fitted to the forces in 42 randomly displaced supercells, with Born charges found by perturbation theory with PBEsol+U, on the crystal as relaxed in that, with a U of 2.5 eV on Ir.", "By direction, the solution came to 0.96 W/(m K) in the plane of a and b, and 1.09 along c.", "The forces are those of the antiferromagnetic state that was calculated, at 0 K. Its spins then have less symmetry than the crystal, so the fit averages the force constants over their domains, and misses the harmonic forces by 5.3%. Heat that the spins carry is left out, and so is their scattering of phonons. That scattering would lower the lattice's part, above all where the spins are disordered. In our test at 300 K, MnF₂, MnO and MnTe, and NiO and Fe₂O₃ with a U, came out at 0.7 to 1.4 times their measured conductivities, but Cr₂O₃ at 3.4 times.", "The heat capacity is 3.19 MJ/(m³ K). In displacements as large as classical thermal motion's, the cubic forces are 25% of the harmonic ones. The strongest bonds set that figure, which says little of a loosely held atom. Over all the modes, most of which carry little heat, the phonons' widths are on average 18.4% of their frequencies, and would be 11.8% without four-phonon scattering. Four-phonon collisions make 19% of the scattering of those that carry the heat.", "Half of the heat is carried by phonons below 45 cm⁻¹, and nine tenths below 469, in a spectrum that reaches 699 and whose widest gap runs from 527 to 601. Half is carried by free paths of over 2.8 nm, in modes that hold 1.6% of the heat capacity. Half is carried by phonons that are faster than 1.7 km/s, and half by those that live longer than 1.6 ps. These medians follow whichever modes still carry the heat, so more scattering can raise them.", "By frequency, in steps of 100 cm⁻¹ from zero, the shares of the heat are 79, 4, 5, 1, 4, 1 and 5%. By branch, counted from the lowest at each wavevector, the first 6 carry 30, 26, 23, 0, 0 and 3%, and the other 18 together 18%.", "These are the 8 modes with the largest shares of the heat on this mesh of 1,089 wavevectors, each with its number of equivalent wavevectors, its frequency, speed and lifetime, and their joint share: branch 2 at q = (1/11, 0, 0), ×6, 14 cm⁻¹, 2.5 km/s, 15 ps, 6.3%; branch 1 at q = (1/11, 0, 0), ×6, 12 cm⁻¹, 2.2 km/s, 10 ps, 3.2%; branch 3 at q = (1/11, 0, 0), ×6, 20 cm⁻¹, 3.2 km/s, 4.3 ps, 2.9%; branch 3 at q = (0, 0, 1/3), ×2, 28 cm⁻¹, 3.3 km/s, 8.2 ps, 2.6%; branch 3 at q = (1/11, 0, 1/3), ×6, 34 cm⁻¹, 3.1 km/s, 3.0 ps, 1.9%; branch 1 at q = (0, 1/11, 1/3), ×6, 16 cm⁻¹, 1.8 km/s, 8.4 ps, 1.7%; branch 1 at q = (1/11, 0, 1/3), ×6, 16 cm⁻¹, 1.6 km/s, 9.7 ps, 1.6%; branch 2 at q = (0, 1/11, 1/3), ×6, 20 cm⁻¹, 2.0 km/s, 5.4 ps, 1.4%. The modes nearest Γ also stand for the longer waves that the mesh misses, so their shares, and those of the lowest frequencies, depend on the mesh. The four-phonon rates are sampled at random, so the lifetime and share of a mode that is scattered mostly that way can be far off.", "It would be 19% higher without four-phonon scattering, the same with one isotope of each element, and the same by relaxation times, which treat every collision as resisting the flow. Tunnelling between modes gives 41% of it, or 0.41 W/(m K), which is left out of the shares of the heat above. Our own correction for the longest sound waves, which phono3py's mesh samples poorly, gives 6% of the conductivity. In grains of 100 nm, whose walls scatter every phonon, it is 0.96 W/(m K), or 96% as much. That includes 0.41 W/(m K) of tunnelling, which was calculated again with the walls' scattering added to the modes' widths. Of the heat in those grains, tunnelling aside, half is carried below 47 cm⁻¹ and nine tenths below 474, and the lowest three branches carry 77%. With tunnelling, the conductivity within such a grain is 0.92 W/(m K) along a, 0.92 along b and 1.04 along c. Tunnelling isn't calculated again for the mean values without four-phonon scattering and with one isotope of each element, but is held at 0.41 W/(m K).", "By the fitted force constants, the lowest optical mode at Γ is 106 cm⁻¹, with 100% of its kinetic energy on F; and the lowest mode of the waves that double the cell, at q = (0, 1/2, 1), is 53 cm⁻¹, moving the atoms mostly perpendicular to c, with 66% of its kinetic energy on Ir and 32% on F. A mode can be low because its atoms are heavy, so these shares needn't show which atom is held most loosely.", "At 600 K its phonons are strongly damped. Heat then also shifts their frequencies, which is left out, and can change the value by a third or more.", "A separate calculation of its harmonic spectrum, by frozen waves, found no imaginary mode at its own wavevectors.", "The remaining notes are on the crystal's structure and ground state.", "In its magnetic order, a distortion strains the crystal by up to 1.0% and shifts atoms by up to 0.03 Å, which is averaged out in the structure that is given.", "Without a U, the gap in r²SCAN of a compound with moments on an open d shell can be several times too narrow.", "By the formula's charges, its Ir has four 5d electrons, and in an octahedron spin–orbit coupling usually leaves such an ion with no moment (J = 0). So the real crystal may well have no moments on Ir, and no order of them. In our tests K₂OsBr₆ and Ba₂YIrO₆ kept their moments even with the coupling, though both are really non-magnetic (Warzanowski et al., doi:10.1103/PhysRevB.108.125120, 2023; and Hammerath et al., arXiv:1707.06027, 2017)."]}, "run_times": {"this_property": ["Drawing of randomly displaced supercells: 2 s on 4 vCPUs (AMD EPYC).", "r²SCAN single point, 39 runs (spin-polarised): from 2.0 min (96 atoms, 18 k-points) to 22 min (160 atoms, 32 k-points) on 16 vCPUs (AMD EPYC), summing to 4.5 h.", "r²SCAN single point, with its SCF unconverged, 6 runs (spin-polarised): from 32 min (96 atoms, 30 k-points) to 2.7 h (160 atoms, 12 k-points) on 16 vCPUs (AMD EPYC), summing to 8.7 h.", "r²SCAN single point, 7 runs (spin-polarised): from 9.7 min (96 atoms, 18 k-points) to 1.8 h (160 atoms, 12 k-points) on 32 vCPUs, summing to 7.5 h.", "r²SCAN single point, 2 runs (128 atoms, spin-polarised): 35 min (20 k-points) and 56 min (18 k-points) on 16 vCPUs (AMD EPYC).", "PBEsol+U single point, 4 runs (32 atoms, spin-polarised): from 7 s (24 k-points) to 30 s (108 k-points) on 16 vCPUs (AMD EPYC), summing to 80 s.", "PBEsol+U search for the lowest filling of the orbitals (32 atoms, 8 k-points, spin-polarised, light settings): 2.4 min on 4 vCPUs (AMD EPYC).", "PBEsol+U relaxation (32 atoms, 60 k-points, spin-polarised, 11 steps): 48 s on 16 vCPUs (AMD EPYC).", "PBEsol+U single point with band energies, 2 runs (32 atoms, 108 k-points, spin-polarised): 36 s (bands at 66 k-points) and 62 s (bands at 186 k-points) on 16 vCPUs (AMD EPYC).", "PBEsol+U DFPT permittivity and Born charges with their ground state (32 atoms, 108 k-points, 160-point k-mesh for the field's response in a reduced basis, spin-polarised): 10 min on 32 vCPUs (AMD EPYC).", "phono3py and FourPhonon, phonon Boltzmann transport with three-phonon scattering and randomly sampled four-phonon processes, after a fit of force constants to given forces (8 atoms, 1,089 three-phonon q-points): 2.9 min on 16 vCPUs (AMD EPYC).", "Together these used 482 vCPU-hours."]}}